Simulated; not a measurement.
{"formula": "NaYRuH6", "space_group": "F-43m", "property": "point defect", "of": {"defect": "Ru on Y's site"}, "method": {"name": "HSE06 supercell at one k-point, with the atoms held where r²SCAN left them after a search in PBEsol, and corrected for its size", "program": "VASP 6.6.1, with our DFT code for the band gap and the permittivities, and pydefect 0.10.1 for the correction"}, "notes": ["Where Ru has a partly filled d or f shell, its levels are less sure, since its structures and spins come from semilocal functionals, and a hybrid too can misplace such a shell.", "In such a compound of Ru, HSE06's gap may be too wide as well as too narrow, and the levels' depths err with it.", "The remaining notes are on the crystal's structure and ground state.", "The gap in r²SCAN is typically 20 to 30% too narrow, by our tests."], "caution": "Some of these results are doubtful; see the notes after them.", "structure": {"cell": {"a": 6.994}, "sites": [["Na", "4a", 0, 0, 0], ["Y", "4b", 0.5, 0.5, 0.5], ["Ru", "4c", 0.25, 0.25, 0.25], ["H", "24g", 0.0075, 0.25, 0.25]], "relaxed_in": "r²SCAN", "starting_structure": "a calculated one, made by putting other elements into a structure from the Materials Project or the Crystallography Open Database and relaxing it with the learned potential PET-OMat"}, "values": {"host_band_gap_eV": 3.95, "stable_charges": null, "transition_levels": [{"charges": "+3/+2", "above_valence_band_eV": null, "below_conduction_band_eV": null}, {"charges": "+2/+1", "above_valence_band_eV": 0.91, "below_conduction_band_eV": 3.03}, {"charges": "+1/0", "above_valence_band_eV": 1.38, "below_conduction_band_eV": 2.57}, {"charges": "0/-1", "above_valence_band_eV": 2.18, "below_conduction_band_eV": 1.77}, {"charges": "-1/-2", "above_valence_band_eV": 3.58, "below_conduction_band_eV": 0.37}]}, "ground_state": {"method": "r²SCAN", "program": "our DFT code", "energy_above_hull_meV_per_atom": 0, "magnetic_order": "none"}, "notes_on_the_results": {"notes": ["Charges from +3 to −3 were calculated, in a supercell of 72 atoms whose images lie 9.9 Å apart. There, at one mean-value k-point, away from Γ, VASP relaxed 30 defect structures with PBEsol, and then, with r²SCAN, the best at each charge that the defect held. A relaxation stops, often at its first step in the second functional, once it is predicted to gain under 4 meV more in the first or 8 meV in the second, and that gain is counted. One that runs out of steps may have up to 50 meV left. The size correction (after Kumagai and Oba) uses a static permittivity of 11.8.", "VASP then ran HSE06 on seven of the defect's structures and on the perfect cell, with the atoms held. Those are the states that were stable in r²SCAN or might become so, with any other spin that lay lowest in PBEsol but that neither of the two could hold, and the hybrid hasn't tested any other charge. The valence-band top is the perfect cell's highest level, moved by r²SCAN's step from its k-point to the true top, and the gap of 3.9 eV is HSE06's by our DFT code.", "The study in r²SCAN has these doubts. At a charge of +3, but for the move of the valence-band top to HSE06's, holes are bound hardly more deeply than in the perfect crystal, if at all, and may lie on the host. So that charge isn't counted. Whether a charge more positive than +1 is stable isn't known, since that turns on an energy that this method can't give. The hybrid ran only on its structures, so a level beside a charge of +3 isn't settled here either.", "As the Fermi level rises through the gap, the defect's charge seems to go from +3 to +2, then +1, then 0, then −1, then −2. (+3/+2) isn't settled, and came out 0.85 eV above the valence-band top and 3.09 eV below the conduction-band bottom. (+2/+1) lies 0.91 eV above the valence-band top and 3.03 eV below the conduction-band bottom. (+1/0) lies 1.38 eV above the valence-band top and 2.57 eV below the conduction-band bottom. (0/−1) lies 2.18 eV above the valence-band top and 1.77 eV below the conduction-band bottom. (−1/−2) lies 3.58 eV above the valence-band top and 0.37 eV below the conduction-band bottom.", "Counting from the valence-band top, the study from r²SCAN's energies, in the same gap, has (+3/+1) at 1.16 eV; (+1/0) at 1.80 eV; (0/−1) at 2.40 eV; (−1/−2) at 3.52 eV. Not all of that study's levels are settled.", "At a charge of −1, it has 5 H at 1.61 to 1.85 Å, where Y had 12 H at 2.47 Å (of which 7 H are now 2.81 to 3.52 Å away), and lies 0.9 Å off the site. At a charge of −2, with one unpaired electron and 69% of the atoms' spin on one Ru, it has 5 H at 1.72 to 1.95 Å, where Y had 12 H at 2.47 Å (of which 7 H are now 2.82 to 3.60 Å away), and lies 1.0 Å off the site. At a charge of 0, with one unpaired electron and 68% of the atoms' spin on one Ru, it has 5 H at 1.62 to 1.89 Å, where Y had 12 H at 2.47 Å (of which 7 H are now 2.78 to 3.45 Å away), and lies 0.9 Å off the site. At a charge of +1, with two unpaired electrons and 64% of the atoms' spin on one Ru, it has 8 H at 1.76 to 2.66 Å, where Y had 12 H at 2.47 Å (of which 4 H are now 2.69 to 3.38 Å away), and lies 0.8 Å off the site. At a charge of +2, with three unpaired electrons and 85% of the atoms' spin on two Ru, it has 9 H at 1.89 to 2.66 Å, where Y had 12 H at 2.47 Å (of which 3 H are now 3.20 Å away), and lies 0.6 Å off the site.", "No charge more positive than +3 was calculated, though it may reach one, so a level may be missing. Each charge's spin was chosen at a k-point that splits degenerate levels, and in PBEsol unless another came close there, so a higher one may be the true one. Only the nearest neighbours are listed, so longer bonds may be left out."], "on_the_method": {"known_error": "This sort of defect wasn't checked systematically, but donors' levels deeper than 0.1 eV were 0.3 eV from measured ones on average, and anion vacancies' 0.5 eV."}}, "run_times": {"this_property": ["Our DFT code, r²SCAN single point (9 atoms, 5×5×5 k-mesh): 5 s on 4 vCPUs (Intel Xeon).", "Our DFT code, HSE06 single point with band energies (9 atoms, 5×5×5 k-mesh, bands at 3 k-points): 11 s on 16 vCPUs (Intel Xeon).", "Our DFT code, r²SCAN single point with band energies (9 atoms, 6×6×6 k-mesh, bands at 4 k-points): 8 s on 4 vCPUs (Intel Xeon).", "Our DFT code, r²SCAN DFPT Γ-point phonons, permittivity and Born charges with their ground state (9 atoms, 6×6×6 k-mesh, further k-points of its own for the field's response): 20 s on 16 vCPUs (Intel Xeon).", "pydefect, finite-size charge corrections, 40 runs: 1 to 4 s each on 4 vCPUs, summing to 97 s.", "Its runs, timed or not, include those on the perfect crystal, and the semilocal search for the defect's structures."]}}